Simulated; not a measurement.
{"formula": "Cs3TlNp3Se8", "space_group": "R-3m", "property": "orbital make-up of the electronic states", "method": {"name": "r²SCAN+rVV10, with Löwdin's projections of the states", "program": "our DFT code", "known_error": "In our tests on 61 crystals, our DFT code and VASP agreed within 0.05 eV on a centre and 1 point on a share nine times in ten, but another choice of orbitals often changes a share by 10 to 60% of itself, and typically moves a centre by 0.1 eV, or by 0.3 for an early metal's d and 0.7 for a metal's p."}, "notes": ["Our DFT code projects the states on free atoms' orbitals, made orthogonal by Löwdin's method, and our own script averages over energy, so counts and shares are approximate.", "A shell's centre is the mean energy of the middle 80% of its filled states, over all its element's atoms, and its marks are the means around their 10% and 90% points. Its count includes its share of the bonds, so a formally empty shell has one too.", "Energies are from the valence-band top, and states are counted down to −12 eV, or −17 for Cs 5p, Tl 6s, Tl 6p, Np 6d and Se 4p. A shell may have gaps between its marks, so its centre is a mean and needn't be a level. Weight in a distant band can pull a mark far out, and the centre too.", "In reality the 5f states of Np are much changed by spin–orbit coupling and by correlation, which are left out, so their figures are only a rough guide.", "The shares of the highest filled and the lowest empty state are means over any states that are degenerate with them. Those within 0.3 eV can differ, since a flatter band nearby can outweigh that state.", "The rest of the states lies in shells that aren't named, such as most elements' outer s, or in no orbital, as between the atoms. Most metals' empty p shells aren't projected on, so their neighbours' counts and shares take in part of that weight.", "The empty d shell of Cs isn't projected on, so the other atoms' shares take in part of that weight.", "The d shell of Np is wide enough to take in part of the neighbours' states, so its weight in the filled states can be too high.", "These states are calculated without spin–orbit coupling, which would split Cs 5p, Se 4p and Tl 6p, and could mix or swap the make-up of the band edges.", "The remaining notes are on the crystal's structure and ground state.", "A partly filled 5f shell has several states in r²SCAN, and a calculation can end in one that is up to 0.1 eV per atom above the lowest, with another gap and another ranking of the magnetic orders.", "The ground state's moments on neptunium are the spins alone, without the orbital moments that spin–orbit coupling brings. The real moments on neptunium, and their order, may be quite different, or they may vanish.", "r²SCAN puts the filled 5f levels of neptunium too high and the empty ones too low, so the real gap may be much wider than r²SCAN's.", "The ground state's band edges weren't searched for again with spin–orbit coupling, so its gap with that may be too wide. The ground state's two gaps alone don't show whether spin–orbit coupling has inverted the bands.", "r²SCAN+rVV10 can choose the wrong magnetic order, or give one to a crystal that really has none."], "caution": "The crystal's structure or ground state is in some doubt; see the notes after the results.", "structure": {"cell": {"a": 8.53, "c": 24.926}, "sites": [["Cs", "9d", 0.5, 0, 0.5], ["Tl", "3a", 0, 0, 0], ["Np", "9e", 0.5, 0, 0], ["Se", "6c", 0, 0, 0.2708], ["Se", "18h", 0.1578, 0.8422, 0.6045]], "relaxed_in": "r²SCAN+rVV10", "starting_structure": "a calculated one from the Alexandria database"}, "values": {"filled_shells": {"Cs 5p": {"electrons_per_atom": 6.0, "centre_eV": -9.04, "lower_mark_eV": -9.4, "upper_mark_eV": -8.9}, "Tl 6s": {"electrons_per_atom": 1.6, "centre_eV": -4.92, "lower_mark_eV": -7.0, "upper_mark_eV": -0.4}, "Tl 6p": {"electrons_per_atom": 1.3, "centre_eV": null, "lower_mark_eV": null, "upper_mark_eV": -1.7}, "Np 6d": {"electrons_per_atom": 2.1, "centre_eV": null, "lower_mark_eV": null, "upper_mark_eV": -1.6}, "Np 5f": {"electrons_per_atom": 4.0, "centre_eV": -1.02, "lower_mark_eV": -2.1, "upper_mark_eV": -0.4}, "Se 4p": {"electrons_per_atom": 4.6, "centre_eV": -2.34, "lower_mark_eV": -3.6, "upper_mark_eV": -1.2}}, "shares_within_0.3_eV_of_the_valence_band_top_percent": {"Np 5f": 52, "Se 4p": 27, "Tl 6s": 11, "Np 6d": 7, "the rest": 3}, "shares_within_0.3_eV_of_the_conduction_band_bottom_percent": {"Np 5f": 44, "Se 4p": 34, "Tl 6s": 11, "Np 6d": 8, "the rest": 3}, "shares_of_the_highest_filled_state_percent": {"Se 4p": 37, "Np 5f": 28, "Tl 6s": 20, "Np 6d": 11, "Tl 6p": 1, "the rest": 3}, "shares_of_the_lowest_empty_state_percent": {"Np 5f": 55, "Se 4p": 29, "Np 6d": 8, "Tl 6s": 5, "Tl 6p": 1, "the rest": 2}}, "ground_state": {"method": "r²SCAN+rVV10", "program": "our DFT code", "energy_above_hull_meV_per_atom": 39, "magnetic_order": "antiferromagnetic"}, "notes_on_the_results": {"notes": ["Part of Tl 6p lies far down, among the s bands, which pull its lower mark down to −12.4 eV, and can pull its centre too, which comes out at −4.55 eV, so neither is given as a value.", "Part of Np 6d lies far down, among the s bands, which pull its lower mark down to −12.5 eV, and can pull its centre too, which comes out at −4.02 eV, so neither is given as a value.", "The highest energy at which Cs 5p holds most of the states is −8.76 eV, and the next band begins 2.75 eV above that.", "The remaining notes are on the crystal's structure and ground state.", "In its magnetic order, a distortion strains the crystal by up to 0.7% and shifts atoms by up to 0.04 Å, which is averaged out in the structure that is given."]}, "run_times": {"this_property": ["Our DFT code, r²SCAN+rVV10 single point with density of states (30 atoms, 36 k-points, 210-point k-mesh for the density of states, spin-polarised): 20 min on 16 vCPUs (Intel Xeon)."]}}